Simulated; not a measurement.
{"formula": "YCuP", "space_group": "P-6m2", "property": "plasma frequency and Fermi velocity", "method": {"name": "r²SCAN", "program": "The DFT code and BoltzTraP2 26.3.1", "known_error": "In our tests on 28 metals, its plasma frequencies missed the measured ones by 13% in the median and were mostly too high, most of all in the magnets Fe and FeSn, at 1.7 and 2.6 times the measured."}, "notes": ["BoltzTraP2 interpolated the bands from 297 irreducible k-points. The sums over the Fermi surface are at 300 K, without spin–orbit coupling. The plasma frequency is Drude's, unscreened. All electrons are taken to have one mean free path λ, which isn't calculated. Correlations that make electrons heavier are left out."], "values": {"plasma_frequency_eV": 3.93, "rms_fermi_velocity_1e5_m_per_s": 4.82, "resistivity_times_mean_free_path_1e-16_ohm_m2": 16.1, "lowest_plasma_frequency_eV": 3.8, "highest_plasma_frequency_eV": 4.0, "resistivity_times_mean_free_path_along_best_axis_1e-16_ohm_m2": 16.0, "resistivity_times_mean_free_path_along_worst_axis_1e-16_ohm_m2": 16.1}, "structure": {"cell": {"a": 3.919, "c": 3.957}, "sites": [["Y", "1a", 0, 0, 0], ["Cu", "1d", "1/3", "2/3", 0.5], ["P", "1f", "2/3", "1/3", 0.5]], "relaxed_in": "r²SCAN", "starting_structure": "a calculated one from the Alexandria database"}, "ground_state": {"method": "r²SCAN", "program": "dft", "energy_above_hull_meV_per_atom": 105, "magnetic_order": "none"}, "notes_on_the_results": {"notes": ["The plasma frequency is 4.00 eV in the ab plane and 3.80 along c, with a root mean square of 3.93. On their own k-mesh, these sums have 0.45 states per eV and atom at the Fermi level.", "The resistivity times λ is 16.1 × 10⁻¹⁶ Ω m² in the ab plane and 16.0 along c, with a harmonic mean of 16.1."]}, "run_times": {"this_property": ["r²SCAN single point with band energies, 3 runs (3 atoms, 10×10×10 k-mesh): from 8 s (bands at 320 k-points) to 11 s (bands at 297 k-points) on 4 vCPUs (Intel Xeon), summing to 28 s.", "BoltzTraP2, band interpolation and Boltzmann transport, 2 runs (3 atoms, 3 bands): 5 s (297 irreducible k-points) and 6 s (133 irreducible k-points) on 4 vCPUs (Intel Xeon).", "Together these used 2.6 vCPU-minutes."]}}